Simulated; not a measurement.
{"material": "amorphous P₀.₉Y₀.₁O₂.₄ on GaN", "family": "amorphous insulators on GaN and silicon carbide", "design": {"channel": "GaN", "host": "P", "guest": "Y", "share": 0.1, "nitrogen": 0}, "what": "one cell of amorphous P₀.₉Y₀.₁O₂.₄", "formula": "Y3O77P29", "method": "Quenched from the melt with the learned potential PET-MAD, which also gave the vibrations, and relaxed with its cell in r²SCAN (our DFT code). The gap with vibrations is from one snapshot, so its difference from the gap at rest is noisy. A gap is at Γ. It passes over one filled level for every 20 anions, and up to as many empty ones that are spread over fewer than ten atoms. The optical permittivity is from r²SCAN in VASP.", "check_against_measurements": {"summary": "Barriers for holes were compared with 18 photoemission values from three groups, mostly of simple oxides on GaN. A change of insulator within one group's values was 0.63 eV off, against 1.03 eV for predicting no change, but among the metal oxides alone it was hardly better than predicting no change. Barriers for electrons failed the same check (1.6 eV off, no better than no change), and oxynitrides, the interface's own dipole and the other properties are unchecked.", "properties": {"barrier for holes": {"bar": "missed, with an error in a change of 0.63 eV, where 0.5 was allowed and predicting no change gives 1.03", "least_change_taken_as_resolved": "0.65 eV"}}, "failed": {"barrier for electrons": "an error in a change of 1.63 eV, against a bar of 0.50 and 1.60 for predicting no change"}}, "known_limit": "Against 12 measured cases on GaN and SiC, ten of this method's conduction edges were within about 0.8 eV, as often high as low. MgO's was about 3 eV too low, and that of an oxide of Al and Ti 1.5 eV too high. So a change in the barrier for electrons between insulators was no better than predicting none.", "caveats": ["By our own rule, a cell is partly crystallised if its cations' strongest Bragg peak is over half a perfect crystal's. Glassy ones have 0.15 to 0.4 of it, and some lie between.", "The hybrid's gaps of these glasses can miss those of real films by about 2 eV either way. Silica's is 9.9 eV against a measured 8.9 (Afanas'ev and Stesmans, 2000), and MgO's barriers on GaN are 2.3 eV for holes and 0.1 for electrons, against a measured 1.2 and 2.8 (Supardan and colleagues, 2019)."], "quench_ps": 14.7, "partly_crystallised": false, "density_g_cm3": 2.274, "optical_permittivity_zz": 2.073, "gap_ev": {"r2scan": 5.291, "hse06": 6.447, "dielectric_dependent_pbe0": 9.725, "dielectric_dependent_pbe0_with_vibrations": 9.198}, "cations": {"P": {"anions_around": 4.0, "median_bond_angstrom": 1.561}, "Y": {"anions_around": 6.667, "median_bond_angstrom": 2.261}}, "largest_force_left_ev_angstrom": 0.038, "structure_from_learned_potential": {"lattice_angstrom": [[12.431, 0.0, 0.0], [0.0, 12.431, 0.0], [0.0, 0.0, 12.431]], "sites_fractional": [["P", 0.711, 0.7333, 0.3671], ["O", 0.3071, 0.9574, 0.6628], ["P", 0.4631, 0.2189, 0.7921], ["O", 0.1043, 0.6407, 0.1624], ["O", 0.6174, 0.1172, 0.0985], ["O", 0.143, 0.8951, 0.3004], ["O", 0.6979, 0.1033, 0.7237], ["O", 0.058, 0.7771, 0.6268], ["O", 0.671, 0.6687, 0.054], ["P", 0.9321, 0.6648, 0.3553], ["O", 0.263, 0.6281, 0.6249], ["O", 0.4307, 0.6161, 0.9623], ["O", 0.1893, 0.1753, 0.969], ["O", 0.9919, 0.5639, 0.3073], ["P", 0.2888, 0.6218, 0.7372], ["P", 0.068, 0.7629, 0.5116], ["O", 0.6296, 0.1796, 0.5446], ["O", 0.2838, 0.254, 0.3491], ["P", 0.5927, 0.9858, 0.1049], ["P", 0.5874, 0.6897, 0.1591], ["O", 0.7167, 0.2892, 0.0566], ["O", 0.8691, 0.1632, 0.8232], ["O", 0.694, 0.9299, 0.1191], ["O", 0.7642, 0.4883, 0.0395], ["O", 0.2348, 0.1965, 0.159], ["O", 0.1031, 0.1767, 0.7866], ["O", 0.3363, 0.3984, 0.9503], ["P", 0.6646, 0.2106, 0.6508], ["O", 0.9133, 0.834, 0.0048], ["O", 0.0557, 0.0319, 0.9167], ["O", 0.5641, 0.2511, 0.7262], ["O", 0.8893, 0.7995, 0.8052], ["O", 0.5746, 0.4202, 0.0011], ["O", 0.4083, 0.144, 0.2233], ["P", 0.7832, 0.6161, 0.051], ["Y", 0.4292, 0.4832, 0.0863], ["Y", 0.9593, 0.9945, 0.0763], ["O", 0.9776, 0.7633, 0.2873], ["O", 0.7902, 0.9751, 0.8487], ["O", 0.2489, 0.7814, 0.1793], ["O", 0.251, 0.0484, 0.8399], ["P", 0.3131, 0.3954, 0.8346], ["O", 0.1213, 0.5078, 0.972], ["P", 0.1418, 0.212, 0.0817], ["O", 0.3824, 0.3365, 0.1812], ["O", 0.8229, 0.1181, 0.0742], ["O", 0.7733, 0.8326, 0.3815], ["O", 0.033, 0.3405, 0.7026], ["O", 0.9622, 0.3753, 0.9511], ["P", 0.4814, 0.6693, 0.8667], ["P", 0.2167, 0.6761, 0.116], ["O", 0.432, 0.966, 0.83], ["O", 0.4767, 0.1936, 0.9054], ["P", 0.7189, 0.1644, 0.0396], ["P", 0.0729, 0.5266, 0.2174], ["O", 0.1954, 0.7155, 0.0007], ["O", 0.6947, 0.1386, 0.9182], ["P", 0.344, 0.0172, 0.7542], ["Y", 0.8796, 0.3334, 0.7886], ["O", 0.2111, 0.2554, 0.6284], ["P", 0.0153, 0.8809, 0.3266], ["O", 0.3914, 0.3225, 0.7677], ["O", 0.8614, 0.6379, 0.1345], ["P", 0.4437, 0.8955, 0.9371], ["O", 0.3255, 0.5029, 0.7739], ["O", 0.3442, 0.8849, 0.997], ["O", 0.1557, 0.7324, 0.4396], ["O", 0.8759, 0.9446, 0.6633], ["P", 0.7714, 0.093, 0.8236], ["P", 0.9102, 0.7537, 0.916], ["O", 0.1975, 0.3509, 0.813], ["O", 0.9985, 0.47, 0.1296], ["P", 0.8079, 0.8824, 0.7356], ["O", 0.1305, 0.9301, 0.1025], ["O", 0.3028, 0.974, 0.2007], ["O", 0.6345, 0.6798, 0.4375], ["P", 0.3276, 0.248, 0.2416], ["P", 0.1435, 0.1, 0.876], ["O", 0.2992, 0.5954, 0.1341], ["P", 0.6898, 0.3988, 0.9852], ["P", 0.1393, 0.2838, 0.7152], ["P", 0.1407, 0.7322, 0.8851], ["O", 0.1874, 0.638, 0.8166], ["O", 0.1535, 0.8408, 0.8469], ["O", 0.5064, 0.7958, 0.8963], ["O", 0.379, 0.6948, 0.7843], ["P", 0.4074, 0.0252, 0.2643], ["O", 0.6723, 0.7281, 0.2422], ["O", 0.7328, 0.3792, 0.8756], ["P", 0.2043, 0.8992, 0.1904], ["O", 0.5336, 0.9684, 0.9946], ["O", 0.5069, 0.98, 0.1965], ["O", 0.8291, 0.6561, 0.935], ["O", 0.7532, 0.2911, 0.6717], ["P", 0.0495, 0.4266, 0.017], ["O", 0.5454, 0.5783, 0.1823], ["O", 0.5728, 0.6222, 0.8116], ["O", 0.7041, 0.8302, 0.7254], ["O", 0.9586, 0.9601, 0.2575], ["O", 0.513, 0.7746, 0.1252], ["O", 0.1616, 0.4619, 0.2551], ["O", 0.0119, 0.8798, 0.4485], ["O", 0.8152, 0.6373, 0.3452], ["O", 0.0441, 0.1515, 0.1114], ["O", 0.1259, 0.3335, 0.0675], ["O", 0.4008, 0.1291, 0.7249], ["O", 0.9623, 0.6825, 0.4727], ["O", 0.4078, 0.9991, 0.3768], ["O", 0.0207, 0.6911, 0.9056]]}, "structure_after_r2scan": {"lattice_angstrom": [[12.107, -0.36, 0.196], [-0.36, 12.211, 1.656], [0.196, 1.656, 12.077]], "sites_fractional": [["P", 0.687, 0.6265, 0.3966], ["O", 0.3118, 0.0438, 0.6583], ["P", 0.474, 0.2899, 0.772], ["O", 0.0937, 0.5897, 0.1876], ["O", 0.6231, 0.093, 0.1105], ["O", 0.1259, 0.8113, 0.3272], ["O", 0.7166, 0.1879, 0.7109], ["O", 0.9671, 0.61, 0.6735], ["O", 0.6741, 0.6621, 0.0646], ["P", 0.9041, 0.5619, 0.3764], ["O", 0.2585, 0.7681, 0.6171], ["O", 0.4398, 0.6343, 0.9476], ["O", 0.1667, 0.2151, 0.9385], ["O", 0.9658, 0.472, 0.3343], ["P", 0.3052, 0.7084, 0.7212], ["P", 0.017, 0.6306, 0.5559], ["O", 0.6614, 0.2981, 0.516], ["O", 0.2411, 0.1411, 0.3293], ["P", 0.5979, 0.9599, 0.115], ["P", 0.578, 0.6527, 0.1687], ["O", 0.7186, 0.2829, 0.0604], ["O", 0.8862, 0.2368, 0.8167], ["O", 0.7023, 0.9056, 0.1259], ["O", 0.7615, 0.4831, 0.0503], ["O", 0.2612, 0.1677, 0.1146], ["O", 0.1297, 0.2175, 0.7417], ["O", 0.3299, 0.4295, 0.9226], ["P", 0.6883, 0.3126, 0.626], ["O", 0.9263, 0.835, 0.9968], ["O", 0.0537, 0.0514, 0.9075], ["O", 0.5812, 0.334, 0.6998], ["O", 0.8903, 0.8589, 0.7882], ["O", 0.5719, 0.4207, 0.0022], ["O", 0.413, 0.0898, 0.2307], ["P", 0.7852, 0.6084, 0.0582], ["Y", 0.4184, 0.4664, 0.0776], ["Y", 0.9489, 0.9743, 0.0809], ["O", 0.9627, 0.6803, 0.3094], ["O", 0.8119, 0.0327, 0.8406], ["O", 0.239, 0.7333, 0.1994], ["O", 0.2633, 0.0896, 0.8504], ["P", 0.3176, 0.453, 0.7988], ["O", 0.1225, 0.5209, 0.9905], ["P", 0.1461, 0.1961, 0.0706], ["O", 0.3815, 0.294, 0.1945], ["O", 0.8338, 0.1154, 0.076], ["O", 0.7637, 0.7148, 0.4181], ["O", 0.0371, 0.3926, 0.6651], ["O", 0.9651, 0.3881, 0.9537], ["P", 0.5057, 0.7157, 0.8517], ["P", 0.2057, 0.6481, 0.1268], ["O", 0.446, 0.0187, 0.8244], ["O", 0.4803, 0.2418, 0.8941], ["P", 0.727, 0.1637, 0.0424], ["P", 0.0576, 0.4584, 0.2441], ["O", 0.1719, 0.7273, 0.0142], ["O", 0.7031, 0.1667, 0.9161], ["P", 0.3526, 0.0838, 0.7507], ["Y", 0.8972, 0.4295, 0.7653], ["O", 0.2299, 0.3641, 0.5761], ["P", 0.9938, 0.7919, 0.3487], ["O", 0.4072, 0.4016, 0.736], ["O", 0.8654, 0.6118, 0.1436], ["P", 0.4545, 0.9137, 0.9335], ["O", 0.3313, 0.5797, 0.7303], ["O", 0.3492, 0.874, 0.9945], ["O", 0.13, 0.6159, 0.5233], ["O", 0.8981, 0.0474, 0.6415], ["P", 0.7897, 0.1583, 0.8151], ["P", 0.9177, 0.7817, 0.9014], ["O", 0.203, 0.4054, 0.7719], ["O", 0.9871, 0.421, 0.151], ["P", 0.819, 0.9715, 0.7223], ["O", 0.1217, 0.8994, 0.1169], ["O", 0.297, 0.9218, 0.2196], ["O", 0.5997, 0.5565, 0.4707], ["P", 0.3198, 0.1813, 0.2334], ["P", 0.1456, 0.1349, 0.8574], ["O", 0.2929, 0.5712, 0.1308], ["P", 0.6909, 0.409, 0.9848], ["P", 0.1512, 0.3531, 0.6701], ["P", 0.1526, 0.7672, 0.8813], ["O", 0.2213, 0.6857, 0.8327], ["O", 0.1724, 0.8868, 0.8317], ["O", 0.5261, 0.8345, 0.8868], ["O", 0.4152, 0.7609, 0.7537], ["P", 0.4054, 0.9589, 0.2822], ["O", 0.6528, 0.6697, 0.2658], ["O", 0.7406, 0.4259, 0.8688], ["P", 0.1939, 0.8477, 0.2087], ["O", 0.5405, 0.9745, 0.9989], ["O", 0.5069, 0.9258, 0.2135], ["O", 0.8315, 0.6752, 0.9315], ["O", 0.7771, 0.3941, 0.6461], ["P", 0.0481, 0.4195, 0.0298], ["O", 0.528, 0.5344, 0.1899], ["O", 0.6077, 0.6856, 0.8056], ["O", 0.706, 0.93, 0.7133], ["O", 0.9399, 0.8877, 0.2764], ["O", 0.5109, 0.7496, 0.1283], ["O", 0.1453, 0.3886, 0.2911], ["O", 0.9799, 0.7577, 0.4797], ["O", 0.7835, 0.5344, 0.3654], ["O", 0.0549, 0.1115, 0.1202], ["O", 0.1258, 0.3154, 0.0806], ["O", 0.4089, 0.2089, 0.7101], ["O", 0.9305, 0.5511, 0.5009], ["O", 0.4033, 0.9063, 0.4024], ["O", 0.0262, 0.7228, 0.8789]]}, "run_times": ["r²SCAN and HSE06 on the channel's crystal in our DFT code (4 atoms): 11 s on 16 vCPUs (Intel Xeon).", "melt, quench and vibrations of the glass with PET-MAD, 6 runs (109 atoms): 833 to 933 s each on 4 vCPUs (Intel Xeon).", "r²SCAN relaxation of the glass in our DFT code, 6 runs (109 atoms): 561 to 1,799 s each on 16 vCPUs (AMD EPYC, Intel Xeon).", "levels of the glass in our DFT code, once with HSE06 and twice with dielectric-dependent PBE0, 6 runs (109 atoms): 258 to 382 s each on 16 vCPUs (AMD EPYC, Intel Xeon).", "melt and quench of the insulator on the channel with PET-MAD, 10 runs (286 atoms): 1,004 to 1,960 s each on 16 vCPUs (AMD EPYC, Intel Xeon).", "r²SCAN relaxation of the stack in our DFT code, 10 runs (376 atoms): 551 to 1,233 s each on 16 vCPUs (AMD EPYC, Intel Xeon)."]}